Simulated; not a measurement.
{"formula": "Ni5Zn", "space_group": "C2/m", "property": "plasma frequency and Fermi velocity", "method": {"name": "r²SCAN", "program": "The DFT code and BoltzTraP2 26.3.1", "known_error": "In our tests on 28 metals, its plasma frequencies missed the measured ones by 13% in the median and were mostly too high, most of all in the magnets Fe and FeSn, at 1.7 and 2.6 times the measured."}, "notes": ["BoltzTraP2 interpolated the bands from 826 irreducible k-points. The sums over the Fermi surface are at 300 K, without spin–orbit coupling. The plasma frequency is Drude's, unscreened. All electrons are taken to have one mean free path λ, which isn't calculated. Correlations that make electrons heavier are left out.", "These are the figures of the magnetic order that is given, and can change much with that order.", "The remaining notes are on the crystal's structure and ground state.", "r²SCAN can give a metal moments that are too large, or that the real one lacks, and can choose the wrong order."], "caution": "The crystal's structure or ground state is in some doubt; see the notes after the results.", "values": {"plasma_frequency_eV": 5.73, "rms_fermi_velocity_1e5_m_per_s": 3.78, "resistivity_times_mean_free_path_1e-16_ohm_m2": 7.5, "lowest_plasma_frequency_eV": 5.14, "highest_plasma_frequency_eV": 6.4, "resistivity_times_mean_free_path_along_best_axis_1e-16_ohm_m2": 5.24, "resistivity_times_mean_free_path_along_worst_axis_1e-16_ohm_m2": 11.0, "spin_polarisation_of_current_percent": 54}, "structure": {"cell": {"a": 10.74, "b": 2.496, "c": 4.994, "beta": 103.45}, "sites": [["Ni", "2a", 0, 0, 0], ["Ni", "4i", 0.3297, 0, 0.6672], ["Ni", "4i", 0.332, 0, 0.1625], ["Zn", "2c", 0, 0, 0.5]], "relaxed_in": "r²SCAN", "starting_structure": "a calculated one from the Alexandria database"}, "ground_state": {"method": "r²SCAN", "program": "dft", "energy_above_hull_meV_per_atom": 28, "magnetic_order": "ferromagnetic"}, "notes_on_the_results": {"notes": ["The plasma frequency is 6.40 eV along b, 5.57 at 31° from the normal to the ab plane and 5.14 at 9° from [10−1], with a root mean square of 5.73.", "The resistivity times λ is 5.24 × 10⁻¹⁶ Ω m² along b, 8.44 at 28° from the normal to the ab plane and 11.0 at 6° from [10−1], with a harmonic mean of 7.50.", "The mean plasma frequency is 5.03 eV for the majority spin and 2.74 eV for the minority spin, which add in squares. In these sums the two spins have 0.17 and 0.78 states per eV and atom, with root-mean-square velocities of 7.84 and 2.00 × 10⁵ m/s. With one relaxation time, the current's spin polarisation is 54%, in favour of the majority spin.", "The remaining notes are on the crystal's structure and ground state.", "Another structure of this formula, one from Alexandria in space group Cmmm, lies 11 meV per atom below the crystal."]}, "run_times": {"this_property": ["r²SCAN single point with band energies, 4 runs (6 atoms, 1,440 k-points, spin-polarised): from 15 s (bands at 348 k-points) to 28 s (bands at 320 k-points) on 16 vCPUs, summing to 84 s.", "BoltzTraP2, band interpolation and Boltzmann transport, 2 runs (6 atoms, 17 bands): 32 s (826 irreducible k-points) and 36 s (348 irreducible k-points) on 4 vCPUs (AMD EPYC).", "Together these used 27 vCPU-minutes."]}}